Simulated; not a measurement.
{"formula": "LaNiRuB2", "space_group": "I-4m2", "property": "orbital make-up of the electronic states", "method": {"name": "r²SCAN, with Löwdin's projections of the states", "program": "our DFT code", "known_error": "In our tests on 61 crystals, our DFT code and VASP agreed within 0.05 eV on a centre and 1 point on a share nine times in ten, but another choice of orbitals often changes a share by 10 to 60% of itself, and typically moves a centre by 0.1 eV, or by 0.3 for an early metal's d and 0.7 for a metal's p."}, "notes": ["Our DFT code projects the states on free atoms' orbitals, made orthogonal by Löwdin's method, and our own script averages over energy, so counts and shares are approximate.", "A shell's centre is the mean energy of the middle 80% of its filled states, over all its element's atoms, and its marks are the means around their 10% and 90% points. Its count includes its share of the bonds, so a formally empty shell has one too.", "Energies are from the Fermi level, and states are counted down to −12 eV, or −17 for La 5d and B 2p. A shell may have gaps between its marks, so its centre is a mean and needn't be a level. Weight in a distant band can pull a mark far out, and the centre too.", "Densities of states are of both spins, and are converged to about 5%, except beside narrow peaks and in dips. Those at the Fermi level are averaged over about 0.1 eV, so beside a steep edge they take in its tail.", "The rest of the states lies in shells that aren't named, such as most elements' outer s, or in no orbital, as between the atoms. Most metals' empty p shells aren't projected on, so their neighbours' counts and shares take in part of that weight.", "The d shell of La is wide enough to take in part of the neighbours' states, so its weight in the filled states and at the Fermi level can be too high.", "The f shell of La is empty in the free atom, so its count is mixed in from other states, and its weight in the filled states and at the Fermi level depends much on the projection."], "structure": {"cell": {"a": 3.715, "c": 10.476}, "sites": [["La", "2a", 0, 0, 0], ["Ni", "2c", 0, 0.5, 0.25], ["Ru", "2d", 0, 0.5, 0.75], ["B", "4e", 0, 0, 0.3369]], "relaxed_in": "r²SCAN", "starting_structure": "a calculated one, made by putting other elements into a structure from the Materials Project or the Crystallography Open Database and relaxing it with the learned potential PET-OMat"}, "values": {"filled_shells": {"La 5d": {"electrons_per_atom": 2.0, "centre_eV": -2.83, "lower_mark_eV": -7.4, "upper_mark_eV": -0.3}, "La 4f": {"electrons_per_atom": 0.2, "centre_eV": -2.01, "lower_mark_eV": -5.5, "upper_mark_eV": -0.2}, "Ni 3d": {"electrons_per_atom": 8.7, "centre_eV": -2.66, "lower_mark_eV": -4.5, "upper_mark_eV": -1.3}, "Ru 4d": {"electrons_per_atom": 7.2, "centre_eV": -3.34, "lower_mark_eV": -6.5, "upper_mark_eV": -1.1}, "B 2p": {"electrons_per_atom": 2.4, "centre_eV": -3.36, "lower_mark_eV": -5.6, "upper_mark_eV": -1.1}}, "states_at_the_fermi_level_per_eV_per_atom": 0.39, "mean_states_per_eV_per_atom_in_ranges_from_the_fermi_level": {"−1.5 to 0 eV": 0.55, "−0.3 to 0 eV": 0.47, "0 to 0.3 eV": 0.31, "0 to 1.5 eV": 0.53}, "shares_at_the_fermi_level_percent": {"La 5d": 32, "Ru 4d": 26, "B 2p": 20, "Ni 3d": 9, "La 4f": 6, "the rest": 8}, "states_at_the_fermi_level_per_eV_per_atom_of_its_element": {"La 5d": 0.61, "La 4f": 0.11, "Ni 3d": 0.18, "Ru 4d": 0.49, "B 2p": 0.2}}, "ground_state": {"method": "r²SCAN", "program": "our DFT code", "energy_above_hull_meV_per_atom": 11, "magnetic_order": "none"}, "notes_on_the_results": {"notes": ["Within 1.5 eV of the Fermi level the density of states, per eV and atom and averaged over about 0.1 eV, is highest (1.05) at the lower end of that range. Within 1.5 eV of the Fermi level it is lowest (0.26) at −0.45 eV."]}, "run_times": {"this_property": ["Our DFT code, r²SCAN single point with density of states (5 atoms, 10×10×10 k-mesh, 19×19×19 k-mesh for the density of states): 43 s on 4 vCPUs (AMD EPYC)."]}}